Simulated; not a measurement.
{"formula": "Cu2NiSnS4", "space_group": "P1", "property": "Mössbauer parameters", "of": {"nucleus": "119Sn"}, "method": {"name": "r²SCAN", "program": "dft", "known_error": "In our tests its isomer shifts missed 27 measured ones by 0.12 mm/s on average, and its splittings were typically a quarter off, and too large for tin(II)."}, "notes": ["The parameters are for atoms at rest. Velocities are for the γ ray of 23.87 keV. The splitting has the sign of eQVzz, for the excited level's tabulated quadrupole moment Q of −132 mb (Stone, IAEA, INDC(NDS)-0833, 2021).", "The hyperfine field rests on the calculated magnetic order, leaves out its orbital and dipolar parts, and isn't given as a value. At Sb in Pd₂MnSb it was 15% too large (Phys. Rev. C 13, OSTI 7362589).", "The isomer shift is against CaSnO₃ or SnO₂, from the density at the nucleus by a straight line that is fitted to the measured shifts of 27 sites. How well it ranks similar crystals hasn't been tested.", "Spin–orbit coupling is left out, which can move the gradients at and beside Sn. In our tests it moved some heavy elements' by next to nothing, and Bi's in Bi₂Se₃ by over half.", "The gradients are those of the magnetic state, whose order, uneven filling of the orbitals or slight distortion can give a site a gradient or an asymmetry that the structure's symmetry forbids.", "Where the asymmetry is near 1, the signs and Vzz's axis say little.", "The remaining notes are on the crystal's structure and ground state.", "Without a U, r²SCAN can turn an insulating sulfide or selenide with moments into a metal, as r²SCAN did GaV₄S₈ in our tests, though most such metals had no gap in HSE06 either.", "r²SCAN can give a metal moments that are too large, or that the real one lacks, and can choose the wrong order."], "caution": "The crystal's structure or ground state is in some doubt; see the notes after the results.", "structure": {"cell": {"a": 5.268, "b": 5.387, "c": 6.509, "alpha": 67.06, "beta": 66.41, "gamma": 89.67}, "sites": [["Cu", "1a", 0, 0, 0], ["Cu", "1a", 0.2515, 0.7316, 0.5076], ["Ni", "1a", 0.7752, 0.2355, 0.5018], ["Sn", "1a", 0.4993, 0.4783, 0.009], ["S", "1a", 0.1015, 0.6238, 0.2608], ["S", "1a", 0.3778, 0.3491, 0.7351], ["S", "1a", 0.6271, 0.0889, 0.2792], ["S", "1a", 0.8841, 0.8698, 0.7496]], "relaxed_in": "r²SCAN", "starting_structure": "a calculated one from the Materials Project"}, "values": {"sites": {"Sn": {"isomer_shift_mm_per_s": 1.69, "quadrupole_splitting_mm_per_s": -0.1, "Vzz_1e21_V_per_m2": 1.01, "asymmetry": 0.94, "Vzz_axis": "at 44° to its shortest bond (to S)", "contact_hyperfine_field_T": null}}}, "ground_state": {"method": "r²SCAN", "program": "dft", "energy_above_hull_meV_per_atom": 18, "magnetic_order": "antiferromagnetic", "kind_of_order_is_decided_in_this_method": false}, "notes_on_the_results": {"notes": ["At Sn the calculation gives a contact hyperfine field of size 8.0 T.", "By Löwdin's projections, Sn's valence shell holds 1.26 s and 1.97 p electrons, of which the p orbital along the axis of Vzz holds 0.65 electrons, and the two across it 0.66 each on average. These counts move charge from anions to cations, so they compare only between sites with like neighbours, and to about 0.03 electron. In our tests an imbalance of under 0.2 electron followed the gradient poorly. In a few test crystals an s electron was worth about +3.6 mm/s of shift, and a p electron −0.4.", "The remaining notes are on the crystal's structure and ground state.", "The crystal's relaxation began in space group I-4 with 8 atoms in the primitive cell, and didn't keep that symmetry.", "The magnetic order is undecided, since the states that were compared may fill their orbitals differently."]}, "run_times": {"this_property": ["r²SCAN single point with electric field gradients, 2 runs (16 atoms, spin-polarised): 4.5 min (320 k-points) and 8.8 min (660 k-points) on 16 vCPUs (AMD EPYC).", "r²SCAN single point (16 atoms, 512 k-points, spin-polarised): 7.7 min on 16 vCPUs (AMD EPYC).", "Together these used 5.6 vCPU-hours."]}}